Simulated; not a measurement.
{"series": "Ions by the loss of I from CHIX, in the gas", "what_changes": "the ligand X", "about": "These values are gathered from the members' own records, and the series may have further members that aren't given here. A pair of members is compared in the methods that have both. The methods disagree on it if two put it in opposite orders, each by more than any stated margin, and it's otherwise too close to tell if one is within that margin. Signs are counted likewise. A percentage is null where the mean size is within the margin. Agreement between methods doesn't show that they're right.", "quantities": [{"quantity": "the threshold at 0 K of dissociative attachment, with the electron on what is lost, in eV", "methods_and_checks": ["A threshold is the least energy that an electron has to bring for the parts at rest, with no barrier or resonance calculated, and a negative one means that the step gives out energy. Single points in PySCF, in a triple-zeta basis with diffuse functions (quadruple zeta for CCSD(T)), on ωB97X-D3(BJ) structures, with a shared spin–orbit shift and, unless the value is vertical, zero-point energy. A member may never have been made. Each ion has the lowest form that any start reached. Other isomers weren't searched for, and may lie lower. Thresholds of attachment aren't checked against measurements."], "members": [{"member": "e⁻ + CHFI → CHF + I⁻ (X = F)", "ωB97M-V": -0.94, "PBE0-D3(BJ)": -0.51, "r²SCAN-D4": -0.58, "B2GP-PLYP-D3(BJ)": -0.75, "CCSD(T)": -0.93}, {"member": "e⁻ + CHClI → CHCl + I⁻ (X = Cl)", "note": "The methods disagree on the spin of CHCl: the triplet is lower in PBE0-D3(BJ), by up to 0.04 eV. The relaxed CHCl is taken as the singlet in every method. In the reference determinant of CCSD(T), CHCl is a mixture of spins (⟨S²⟩ is 0.42, against 0.00 for a pure singlet), which makes CCSD(T) less sure.", "ωB97M-V": -0.68, "PBE0-D3(BJ)": -0.3, "r²SCAN-D4": -0.49, "B2GP-PLYP-D3(BJ)": -0.49, "CCSD(T)": -0.62}, {"member": "e⁻ + CHBrI → CHBr + I⁻ (X = Br)", "note": "The methods disagree on the spin of CHBr: the triplet is lower in PBE0-D3(BJ), by up to 0.05 eV. The relaxed CHBr is taken as the singlet in every method. In the reference determinant of CCSD(T), CHBr is a mixture of spins (⟨S²⟩ is 0.43, against 0.00 for a pure singlet), which makes CCSD(T) less sure.", "ωB97M-V": -0.63, "PBE0-D3(BJ)": -0.28, "r²SCAN-D4": -0.47, "B2GP-PLYP-D3(BJ)": -0.44, "CCSD(T)": -0.58}], "agreement": {"margin": 0.05, "all methods": {"on_each_member's_sign": {"agree": 3, "disagree": 0}, "on_each_pair's_order": {"agree": 2, "disagree": 0, "too_close_to_tell": 1}}, "PBE0-D3(BJ) against ωB97M-V": {"on_each_member's_sign": {"agree": 3, "disagree": 0}, "on_each_pair's_order": {"agree": 2, "disagree": 0, "too_close_to_tell": 1}, "mean_difference": 0.387, "mean_absolute_difference_as_percent_of_the_mean_size": 51.6, "mean_absolute_difference_in_changes_between_members_as_percent_of_their_mean_size": 25.8}, "r²SCAN-D4 against ωB97M-V": {"on_each_member's_sign": {"agree": 3, "disagree": 0}, "on_each_pair's_order": {"agree": 2, "disagree": 0, "too_close_to_tell": 1}, "mean_difference": 0.237, "mean_absolute_difference_as_percent_of_the_mean_size": 31.6, "mean_absolute_difference_in_changes_between_members_as_percent_of_their_mean_size": 64.5}, "B2GP-PLYP-D3(BJ) against ωB97M-V": {"on_each_member's_sign": {"agree": 3, "disagree": 0}, "on_each_pair's_order": {"agree": 2, "disagree": 0, "too_close_to_tell": 1}, "mean_difference": 0.19, "mean_absolute_difference_as_percent_of_the_mean_size": 25.3, "mean_absolute_difference_in_changes_between_members_as_percent_of_their_mean_size": 0.0}, "CCSD(T) against ωB97M-V": {"on_each_member's_sign": {"agree": 3, "disagree": 0}, "on_each_pair's_order": {"agree": 2, "disagree": 0, "too_close_to_tell": 1}, "mean_difference": 0.04, "mean_absolute_difference_as_percent_of_the_mean_size": 5.3, "mean_absolute_difference_in_changes_between_members_as_percent_of_their_mean_size": 16.1}}}, {"quantity": "the threshold at 0 K of dissociative ionisation, in eV", "methods_and_checks": ["A threshold is the least energy that an electron has to bring for the parts at rest, with no barrier or resonance calculated, and a negative one means that the step gives out energy. Single points in PySCF, in a triple-zeta basis with diffuse functions (quadruple zeta for CCSD(T)), on ωB97X-D3(BJ) structures, with a shared spin–orbit shift and, unless the value is vertical, zero-point energy. A member may never have been made. Each ion has the lowest form that any start reached. Other isomers weren't searched for, and may lie lower. The check that follows covers only the members that are marked as within it. On 16 measured thresholds of dissociative ionisation (of halomethanes, three hydrides and three carbonyls), ωB97M-V is off by a mean of 0.25 eV (2.1%), which passes the limit of 3% that was set beforehand, as do its trends."], "members": [{"member": "e⁻ + CHClI → CHCl⁺ + I + 2 e⁻ (X = Cl)", "ωB97M-V": 11.39, "PBE0-D3(BJ)": 11.65, "r²SCAN-D4": 11.6, "B2GP-PLYP-D3(BJ)": 11.43, "CCSD(T)": 11.44}, {"member": "e⁻ + CHBrI → CHBr⁺ + I + 2 e⁻ (X = Br)", "ωB97M-V": 11.29, "PBE0-D3(BJ)": 11.52, "r²SCAN-D4": 11.46, "B2GP-PLYP-D3(BJ)": 11.31, "CCSD(T)": 11.3}], "agreement": {"margin": 0.05, "all methods": {"on_each_member's_sign": {"agree": 2, "disagree": 0}, "on_each_pair's_order": {"agree": 1, "disagree": 0}}, "PBE0-D3(BJ) against ωB97M-V": {"on_each_member's_sign": {"agree": 2, "disagree": 0}, "on_each_pair's_order": {"agree": 1, "disagree": 0}, "mean_difference": 0.245, "mean_absolute_difference_as_percent_of_the_mean_size": 2.2, "mean_absolute_difference_in_changes_between_members_as_percent_of_their_mean_size": 30.0}, "r²SCAN-D4 against ωB97M-V": {"on_each_member's_sign": {"agree": 2, "disagree": 0}, "on_each_pair's_order": {"agree": 1, "disagree": 0}, "mean_difference": 0.19, "mean_absolute_difference_as_percent_of_the_mean_size": 1.7, "mean_absolute_difference_in_changes_between_members_as_percent_of_their_mean_size": 40.0}, "B2GP-PLYP-D3(BJ) against ωB97M-V": {"on_each_member's_sign": {"agree": 2, "disagree": 0}, "on_each_pair's_order": {"agree": 1, "disagree": 0}, "mean_difference": 0.03, "mean_absolute_difference_as_percent_of_the_mean_size": 0.3, "mean_absolute_difference_in_changes_between_members_as_percent_of_their_mean_size": 20.0}, "CCSD(T) against ωB97M-V": {"on_each_member's_sign": {"agree": 2, "disagree": 0}, "on_each_pair's_order": {"agree": 1, "disagree": 0}, "mean_difference": 0.03, "mean_absolute_difference_as_percent_of_the_mean_size": 0.3, "mean_absolute_difference_in_changes_between_members_as_percent_of_their_mean_size": 40.0}}}, {"quantity": "the threshold at 0 K of dissociative attachment, with the electron on what remains, in eV", "methods_and_checks": ["A threshold is the least energy that an electron has to bring for the parts at rest, with no barrier or resonance calculated, and a negative one means that the step gives out energy. Single points in PySCF, in a triple-zeta basis with diffuse functions (quadruple zeta for CCSD(T)), on ωB97X-D3(BJ) structures, with a shared spin–orbit shift and, unless the value is vertical, zero-point energy. A member may never have been made. Each ion has the lowest form that any start reached. Other isomers weren't searched for, and may lie lower. Thresholds of attachment aren't checked against measurements."], "members": [{"member": "e⁻ + CHClI → CHCl⁻ + I (X = Cl)", "ωB97M-V": 1.07, "PBE0-D3(BJ)": 1.32, "r²SCAN-D4": 1.22, "B2GP-PLYP-D3(BJ)": 1.18, "CCSD(T)": 1.08}, {"member": "e⁻ + CHBrI → CHBr⁻ + I (X = Br)", "ωB97M-V": 0.88, "PBE0-D3(BJ)": 1.1, "r²SCAN-D4": 1.0, "B2GP-PLYP-D3(BJ)": 0.99, "CCSD(T)": 0.88}], "agreement": {"margin": 0.05, "all methods": {"on_each_member's_sign": {"agree": 2, "disagree": 0}, "on_each_pair's_order": {"agree": 1, "disagree": 0}}, "PBE0-D3(BJ) against ωB97M-V": {"on_each_member's_sign": {"agree": 2, "disagree": 0}, "on_each_pair's_order": {"agree": 1, "disagree": 0}, "mean_difference": 0.235, "mean_absolute_difference_as_percent_of_the_mean_size": 24.1, "mean_absolute_difference_in_changes_between_members_as_percent_of_their_mean_size": 15.8}, "r²SCAN-D4 against ωB97M-V": {"on_each_member's_sign": {"agree": 2, "disagree": 0}, "on_each_pair's_order": {"agree": 1, "disagree": 0}, "mean_difference": 0.135, "mean_absolute_difference_as_percent_of_the_mean_size": 13.8, "mean_absolute_difference_in_changes_between_members_as_percent_of_their_mean_size": 15.8}, "B2GP-PLYP-D3(BJ) against ωB97M-V": {"on_each_member's_sign": {"agree": 2, "disagree": 0}, "on_each_pair's_order": {"agree": 1, "disagree": 0}, "mean_difference": 0.11, "mean_absolute_difference_as_percent_of_the_mean_size": 11.3, "mean_absolute_difference_in_changes_between_members_as_percent_of_their_mean_size": 0.0}, "CCSD(T) against ωB97M-V": {"on_each_member's_sign": {"agree": 2, "disagree": 0}, "on_each_pair's_order": {"agree": 1, "disagree": 0}, "mean_difference": 0.005, "mean_absolute_difference_as_percent_of_the_mean_size": 0.5, "mean_absolute_difference_in_changes_between_members_as_percent_of_their_mean_size": 5.3}}}]}